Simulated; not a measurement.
{"step": "HCHO* → HCO* + H*", "face": "HfN(100)", "about": "Part of a network of reactions for the thermal atomic layer deposition of HfN on itself. The slab was cut from the crystal at rev-vdW-DF2's lattice (a = 4.529 Å), and is 6.9 Å thick, with its lowest 50% of atoms held and Hf and N outermost. In rev-vdW-DF2 it had the lowest surface energy of 6 endings with the film's own formula, of 6 low-index faces that aren't polar, each in its smallest cell. In rev-vdW-DF2's tests of this slab with Cl, CO and an adatom, a finer k-mesh than the energies' moved an energy of adsorption by up to 0.02 eV (1.1%), a wider cell (where the site was the same) by 0.01 eV (0.6%), and more held layers by 0.07 eV (3.0%), where the percentages are of those energies' mean size. Its low work function can bring the program's warning of density in the vacuum, but 7.5 Å more vacuum moved the energies of NH₃, NH₂ and Br by at most 0.001 eV (0.1% of their binding). Vibrations are taken on a rigid slab, so by the reduced mass the stretch of a bond to one of its N, other than H's, can be a quarter or more too low.", "method": "Plane-wave PAW DFT in our DFT code. rev-vdW-DF2 made the structures and vibrations, from starts that learned potentials proposed, and r²SCAN+rVV10, optB88-vdW and RPBE are single points on those structures. optB88-vdW is close kin to rev-vdW-DF2, so their agreement shows little, and RPBE has no dispersion, so it binds large fragments too weakly. A star marks what is adsorbed. Each fragment is alone in its cell on a clean face, where a film that grows is crowded and rough. Energies are electronic, with no zero-point energy unless they say so. The slab is Hf40N40, with its lowest 40 atoms held, in a cell of 1.03 nm² by 22.5 Å, with a dipole correction. Its k-mesh is 2×2 shifted for structures and 3×3 for energies, which are extrapolated from a Gaussian smearing of 0.2 eV. Each energy had a search for lower electronic states. rev-vdW-DF2's also tested for a magnet, and the other methods have spin only where it found one. Wavenumbers are with the slab held still, so by the reduced mass the stretch of a bond to one of its atoms is too low, by up to about half where that atom is much the lighter. Reactants and products are each at their lowest found, and apart, from runs that aren't among those timed here. Free molecules and solids were relaxed in rev-vdW-DF2 too, in cells and meshes of their own, and each method has one cutoff for them and the slab. Atoms count as bonded within 1.22 times the sum of their covalent radii plus 0.1 Å, and hollows of different stacking aren't told apart.", "search": "The learned potential PET-MAD began 18 scans and 40 guesses with the bonds half made, and refined the lowest, which it also tried at 24 other places. Another learned potential climbed from 32 copies of the lowest tops. DFT tried 1 of the lowest paths, and a lower one may exist. Moves between sites and conformers are taken to be faster than the step. One calculator jumped between all these structures, which is the likely cause of any warning on its trajectory's energy.", "known_errors": ["Against 15 barriers of small molecules on Ru, Rh, Ir and NiAl, derived from measurements (three are those of functionals that match molecular beams, one of them RPBE), the mean absolute error was 0.41 eV (46% of the mean size) in rev-vdW-DF2, 0.50 (55%) in r²SCAN+rVV10, 0.35 (39%) in optB88-vdW and 0.16 (18%) in RPBE. On average rev-vdW-DF2 put the 7 from the gas 0.56 eV (77%) too low, the 5 splittings on the surface 0.29 eV (31%) too low and the 3 recombinations 0.28 eV (22%) too high. In rev-vdW-DF2, 29 differences between them of over 0.2 eV (0.87 on average) were 58% off, and 86% had the right sign. So rev-vdW-DF2 missed our pass mark (0.2 eV and 25%, with differences under 50% off and 85% right in sign). RPBE met it. Trends between faces are barely tested. No measured case had a halogen, a precursor or a large ligand, or was on Mo or a silicide.", "A random 162 steps were searched again on PET-MAD alone, about three times as hard and from another seed. In rev-vdW-DF2 its top was over 0.1 eV lower (about 14% of a typical barrier) in 24, and that much higher in 11. Only 10 of the lower ones were converged saddles that lead to the products, and those were at most 0.5 eV lower.", "As a test of the program alone, VASP made r²SCAN+rVV10 single points on the same structures for 1099 steps of smaller fragments without spin. Its barriers differed from our DFT code's by a mean 0.004 eV (0.6% of their mean size), and by at most 0.03."], "outcome": "The top is a saddle that was converged on DFT's forces, with a negative curvature along its mode. DFT relaxations from its two sides gave the structures before and after it. Those could stop at 0.05 eV/Å, so either may be a shelf and no true minimum.", "top_above_the_reactants_eV": {"rev-vdW-DF2": 1.06, "r²SCAN+rVV10": 1.13, "optB88-vdW": 1.06, "RPBE": 1.15, "range": "0.09 eV, 8% of their mean size (0.07 eV without RPBE)"}, "top_above_the_free_molecule_eV": {"rev-vdW-DF2": -1.31, "r²SCAN+rVV10": -1.75, "optB88-vdW": -1.49, "RPBE": -0.72, "range": "1.03 eV, 78% of their mean size (0.44 eV without RPBE)", "signs": "agree"}, "reaction_energy_eV": {"rev-vdW-DF2": 0.58, "r²SCAN+rVV10": 0.58, "optB88-vdW": 0.52, "RPBE": 0.57, "range": "0.06 eV, 11% of their mean size (0.06 eV without RPBE)", "signs": "agree"}, "rates": {"about": "By transition-state theory, at kT/h over the highest in free energy of the top and the two sides, with no tunnelling, diffusion or count of equivalent paths. Where two fragments meet, a constant is per site, and is to be multiplied by both coverages. The adsorbate's atoms vibrate harmonically on a rigid slab, with imaginary modes and those under 50 cm⁻¹ raised to that, which understates the entropy of what is loosely bound.", "°C": [200, 300, 400], "forward": {"rev-vdW-DF2_zero_point_change_to_the_top_eV": -0.16, "rev-vdW-DF2_prefactor_over_the_top_at_300_°C_per_s": "6.1e+12", "log10_rate_constant_per_s": {"rev-vdW-DF2": [3.2, 4.9, 6.1], "r²SCAN+rVV10": [2.4, 4.2, 5.6], "optB88-vdW": [3.2, 4.9, 6.1], "RPBE": [2.2, 4.1, 5.5], "range": [1.0, 0.8, 0.6], "range_without_RPBE": [0.8, 0.7, 0.5]}}, "backward": {"rev-vdW-DF2_zero_point_change_to_the_top_eV": -0.02, "rev-vdW-DF2_prefactor_over_the_top_at_300_°C_per_s": "5.3e+12", "log10_rate_constant_per_s": {"rev-vdW-DF2": [7.8, 8.7, 9.3], "r²SCAN+rVV10": [6.9, 8.0, 8.7], "optB88-vdW": [7.2, 8.1, 8.8], "RPBE": [6.7, 7.7, 8.5], "range": [1.1, 1.0, 0.8], "range_without_RPBE": [0.9, 0.7, 0.6]}}, "from_the_gas": {"about": "Of an ideal gas that is trapped at every collision, and then either leaves or takes this step, on 15 sites a nm².", "collisions_per_site_and_s_at_10_Pa": [15000.0, 13000.0, 12000.0], "log10_chance_per_collision": {"rev-vdW-DF2": [0.0, 0.0, 0.0], "r²SCAN+rVV10": [0.0, 0.0, 0.0], "optB88-vdW": [0.0, 0.0, 0.0], "RPBE": [0.0, 0.0, 0.0], "range": [0.0, 0.0, 0.0], "range_without_RPBE": [0.0, 0.0, 0.0]}}}, "in_rev-vdW-DF2": {"apart": {"HCHO*": "C to 1 Hf; O to 1 Hf", "HCO*": "C to 1 Hf; O to 1 Hf", "H*": "H to 1 Hf"}, "along_the_path": {"before": {"eV_against_the_top_on_the_structures_mesh": -1.04, "parting_C1–H2_Å": 1.11, "bonded": "C to 1 Hf; O to 1 Hf"}, "top": {"eV_against_the_top_on_the_structures_mesh": 0.0, "parting_C1–H2_Å": 1.77, "bonded": "C to 1 Hf; H to 1 Hf; O to 1 Hf"}, "after": {"eV_against_the_top_on_the_structures_mesh": -0.46, "parting_C1–H2_Å": 3.39, "bonded": "C to 1 Hf; H to 1 Hf; O to 1 Hf"}}, "at_the_top": {"bonds_to_the_slab_Å": {"C1–Hf(s)": [2.34], "H2–Hf(s)": [2.1], "O4–Hf(s)": [2.14]}, "own_bonds_Å": {"C1–H3": 1.11, "C1–O4": 1.32}, "bader_charge_e": -1.26, "bader_charges_e": {"C1": 0.31, "H2": -0.4, "H3": 0.01, "O4": -1.18}, "work_function_eV": {"clean": 2.87, "with_it": 3.42}, "d_band_centre_of_the_bonded_atoms_when_clean_eV": 1.44, "largest_move_of_a_slab_atom_Å": 0.25, "wavenumbers_cm-1": "772i 161 214 336 370 460 700 798 1113 1231 1278 2849", "structure_Å": "C1 0.00 0.00 2.08; H2 -1.00 1.45 1.84; H3 -0.35 0.01 3.13; O4 1.29 0.28 1.99; Hf(s) -0.79 -0.79 0.02; Hf(s) -1.74 2.22 0.03; Hf(s) 2.22 0.26 0.07"}}, "notes": ["No barrier was sought between the gas and its adsorbed state."], "run_times": ["a search for a fragment's poses with the learned potential PET-MAD (84 atoms): 133 s on 16 vCPUs (AMD EPYC).", "a search for a step's saddles with the learned potential PET-MAD (84 atoms): 677 s on 16 vCPUs (Intel Xeon).", "rev-vdW-DF2 search for a saddle and its ends in our DFT code, with the learned potential PET-MAD choosing the steps (84 atoms): 642 s on 16 vCPUs (AMD EPYC).", "rev-vdW-DF2 relaxation of a slab in our DFT code (80 atoms): 41 s on 16 vCPUs (AMD EPYC).", "rev-vdW-DF2 single point on a slab in our DFT code, with a search for lower electronic states, 3 runs (80 to 84 atoms): 29 to 457 s each on 16 vCPUs (AMD EPYC).", "r²SCAN+rVV10 single point on a slab in our DFT code, with a search for lower electronic states, 2 runs (80 to 84 atoms): 157 to 399 s each on 16 vCPUs (AMD EPYC, Intel Xeon).", "optB88-vdW single point on a slab in our DFT code, with a search for lower electronic states, 2 runs (80 to 84 atoms): 89 to 164 s each on 16 vCPUs (AMD EPYC, Intel Xeon).", "RPBE single point on a slab in our DFT code, with a search for lower electronic states, 2 runs (80 to 84 atoms): 51 to 81 s each on 16 vCPUs (AMD EPYC).", "searches for saddles and their ends with a learned potential, and not DFT (84 atoms): 26 s on one shared H100.", "rev-vdW-DF2 force constants of an adsorbate by finite differences in our DFT code (84 atoms): 608 s on 16 vCPUs (AMD EPYC)."]}